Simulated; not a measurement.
{"material": "amorphous Ti₀.₉Zr₀.₁O₂ on GaSb", "family": "amorphous insulators on silicon, germanium and other cubic channels", "design": {"channel": "GaSb", "host": "Ti", "guest": "Zr", "share": 0.1, "nitrogen": 0}, "what": "one cell of amorphous Ti₀.₉Zr₀.₁O₂", "formula": "Ti31Zr3O68", "method": "Quenched from the melt with the learned potential PET-MAD, which also gave the vibrations, and relaxed with its cell in r²SCAN (our DFT code). The gap with vibrations is from one snapshot, so its difference from the gap at rest is noisy. A gap is at Γ. It passes over one filled level for every 20 anions, and up to as many empty ones that are spread over fewer than ten atoms. The number of empty levels that are passed over is 0 in r²SCAN, 0 in HSE06, and in dielectric-dependent PBE0 0 at rest and 1 in the snapshot. So those four gaps may not all end on the same level. With no empty level passed over in each, and the same filled ones, the gaps would be 3.16, 4.35, 4.75 and 4.37 eV. Our DFT code is version 0.2.0, and VASP is version 6.6.1, in our patched build r10. PET-MAD gives forces in two ways, as the gradient of its energy and by a quicker direct prediction, which needn't agree with it. This cell was quenched with the gradient, and the glasses in the method's own check against measurements with the direct forces. The optical permittivity is from r²SCAN in VASP.", "check_against_measurements": {"summary": "This method failed its check, against internal photoemission from one group on 12 channels and photoemission from seven groups on silicon. Between channels, a change in the insulator's conduction edge over the channel's valence edge was 0.68 eV off (root mean square), where 0.5 was allowed and predicting no change gives 0.70. A change of insulator was 0.69 eV off for electrons, against 0.64, and 0.87 for holes, against 0.92. Without silica, both were about twice as far off as predicting no change. Against internal photoemission, the conduction edges of insulators other than silica lay 0.5 eV too low on silicon, on average, and 0.5 eV too high on germanium. Barriers for holes were 0.7 eV too high on average, and Al₂O₃'s and HfO₂'s on silicon 0.9 to 2.3 eV too high. Nine of the alloy channels weren't compared, SiGe among them. The channel's gap, which the barrier for electrons subtracts, is unchecked, as are the density, the permittivity and the bonds.", "properties": {}}, "caveats": ["By our own rule, a cell is partly crystallised if its cations' strongest Bragg peak is over half a perfect crystal's. Glassy ones have 0.15 to 0.4 of it, and some lie between.", "The hybrid's gaps of these glasses can miss those of real films by about 2 eV either way. Silica's is 9.9 eV against a measured 8.9 (Afanas'ev and Stesmans, 2000)."], "quench_ps": 14.4, "partly_crystallised": false, "density_g_cm3": 3.606, "optical_permittivity_zz": 4.727, "gap_ev": {"r2scan": 3.163, "hse06": 4.353, "dielectric_dependent_pbe0": 4.755, "dielectric_dependent_pbe0_with_vibrations": 4.604}, "cations": {"Ti": {"anions_around": 5.581, "median_bond_angstrom": 1.936}, "Zr": {"anions_around": 6.333, "median_bond_angstrom": 2.117}}, "largest_force_left_ev_angstrom": 0.028, "structure_from_learned_potential": {"lattice_angstrom": [[10.966, 0.0, 0.0], [0.0, 10.966, 0.0], [0.0, 0.0, 10.966]], "sites_fractional": [["Ti", 0.1299, 0.9114, 0.5252], ["O", 0.1864, 0.8895, 0.8202], ["Ti", 0.7674, 0.2671, 0.1348], ["O", 0.3458, 0.6288, 0.5623], ["Ti", 0.7229, 0.0541, 0.7689], ["O", 0.0908, 0.2063, 0.7207], ["O", 0.291, 0.9151, 0.5877], ["Ti", 0.2292, 0.6111, 0.7003], ["O", 0.409, 0.5689, 0.9821], ["O", 0.2066, 0.7139, 0.1507], ["O", 0.8542, 0.6614, 0.7252], ["Ti", 0.3579, 0.407, 0.9491], ["O", 0.9089, 0.7523, 0.9449], ["O", 0.1316, 0.2685, 0.1538], ["O", 0.5782, 0.2446, 0.5997], ["Ti", 0.838, 0.4806, 0.3481], ["Ti", 0.3449, 0.9105, 0.7734], ["Ti", 0.9565, 0.668, 0.5919], ["Ti", 0.1914, 0.3449, 0.7299], ["Ti", 0.4791, 0.7057, 0.9075], ["O", 0.8269, 0.1888, 0.7421], ["O", 0.9355, 0.5246, 0.4968], ["O", 0.1639, 0.5758, 0.3969], ["O", 0.431, 0.4759, 0.2475], ["O", 0.8606, 0.7684, 0.507], ["O", 0.0732, 0.2605, 0.4702], ["O", 0.3175, 0.2854, 0.6374], ["O", 0.0351, 0.5444, 0.0215], ["O", 0.4189, 0.8686, 0.9261], ["Ti", 0.8498, 0.7951, 0.2952], ["O", 0.5143, 0.8321, 0.4909], ["Zr", 0.8378, 0.3462, 0.8594], ["Ti", 0.7654, 0.8405, 0.9882], ["Ti", 0.2168, 0.0857, 0.0998], ["O", 0.0154, 0.8188, 0.3029], ["O", 0.3083, 0.0726, 0.7843], ["O", 0.8253, 0.8423, 0.1434], ["Ti", 0.331, 0.5488, 0.4099], ["Ti", 0.9585, 0.6138, 0.8862], ["O", 0.3405, 0.7159, 0.7739], ["Ti", 0.1581, 0.858, 0.2301], ["O", 0.428, 0.0861, 0.0539], ["O", 0.5833, 0.1, 0.8438], ["Ti", 0.3429, 0.6273, 0.1509], ["O", 0.0949, 0.0316, 0.2043], ["O", 0.832, 0.2458, 0.5083], ["O", 0.8607, 0.1739, 0.2339], ["O", 0.4704, 0.9716, 0.2663], ["Ti", 0.6974, 0.8413, 0.5246], ["Ti", 0.4862, 0.7138, 0.6381], ["O", 0.254, 0.3784, 0.3685], ["O", 0.7286, 0.9727, 0.622], ["O", 0.8228, 0.6268, 0.2873], ["O", 0.2837, 0.4869, 0.7918], ["O", 0.7177, 0.3977, 0.231], ["Ti", 0.0886, 0.4384, 0.4433], ["O", 0.6221, 0.1752, 0.14], ["O", 0.0498, 0.9897, 0.659], ["O", 0.2123, 0.3197, 0.9137], ["Ti", 0.5403, 0.2054, 0.966], ["Ti", 0.3956, 0.9388, 0.4402], ["O", 0.7222, 0.8797, 0.3684], ["O", 0.3089, 0.1673, 0.2399], ["O", 0.6539, 0.6881, 0.6091], ["O", 0.6952, 0.4481, 0.4498], ["O", 0.6222, 0.9196, 0.0546], ["O", 0.1437, 0.459, 0.6115], ["O", 0.6562, 0.7211, 0.9083], ["Ti", 0.4324, 0.2601, 0.5245], ["O", 0.3728, 0.6742, 0.3151], ["Ti", 0.146, 0.0491, 0.8069], ["Ti", 0.7036, 0.6001, 0.7749], ["O", 0.272, 0.9311, 0.1139], ["Ti", 0.4679, 0.9076, 0.0878], ["O", 0.0749, 0.6434, 0.7569], ["Ti", 0.4747, 0.1308, 0.2216], ["O", 0.4171, 0.3106, 0.0848], ["O", 0.5206, 0.2536, 0.3427], ["O", 0.9766, 0.3951, 0.3074], ["Ti", 0.5597, 0.4102, 0.3323], ["O", 0.4628, 0.4325, 0.4746], ["O", 0.7987, 0.9655, 0.882], ["Ti", 0.7147, 0.3337, 0.5756], ["O", 0.2414, 0.4659, 0.1005], ["O", 0.9135, 0.3176, 0.036], ["O", 0.5071, 0.8527, 0.7195], ["O", 0.012, 0.4039, 0.8403], ["O", 0.4106, 0.0959, 0.4766], ["O", 0.7364, 0.4301, 0.7115], ["O", 0.2384, 0.8996, 0.3718], ["Ti", 0.2899, 0.3421, 0.2068], ["O", 0.4664, 0.7367, 0.1001], ["O", 0.8014, 0.5273, 0.903], ["Ti", 0.0747, 0.3877, 0.0115], ["O", 0.4733, 0.3227, 0.8676], ["O", 0.6988, 0.2818, 0.9668], ["O", 0.0244, 0.041, 0.439], ["Zr", 0.0261, 0.1822, 0.2982], ["O", 0.0999, 0.7553, 0.5576], ["O", 0.5317, 0.5971, 0.7704], ["Zr", 0.9759, 0.1503, 0.5848], ["O", 0.1213, 0.0923, 0.9643]]}, "structure_after_r2scan": {"lattice_angstrom": [[10.737, 0.323, 0.331], [0.323, 11.038, 0.077], [0.331, 0.077, 11.076]], "sites_fractional": [["Ti", 0.1301, 0.9093, 0.5528], ["O", 0.1878, 0.9059, 0.8361], ["Ti", 0.7614, 0.2551, 0.1365], ["O", 0.3544, 0.6395, 0.5628], ["Ti", 0.7189, 0.0536, 0.7675], ["O", 0.0877, 0.2139, 0.7263], ["O", 0.2908, 0.9241, 0.5949], ["Ti", 0.2307, 0.6274, 0.716], ["O", 0.4117, 0.5688, 0.9683], ["O", 0.2228, 0.7226, 0.1657], ["O", 0.8944, 0.6308, 0.7161], ["Ti", 0.3526, 0.4169, 0.9236], ["O", 0.8942, 0.7241, 0.9499], ["O", 0.1301, 0.2739, 0.156], ["O", 0.571, 0.2571, 0.6065], ["Ti", 0.8239, 0.4899, 0.3369], ["Ti", 0.3514, 0.9161, 0.7819], ["Ti", 0.9788, 0.6561, 0.5672], ["Ti", 0.1777, 0.3606, 0.7229], ["Ti", 0.4868, 0.7053, 0.9023], ["O", 0.8216, 0.1847, 0.7417], ["O", 0.9099, 0.5205, 0.4825], ["O", 0.1265, 0.6016, 0.4338], ["O", 0.4488, 0.4286, 0.2019], ["O", 0.8841, 0.7765, 0.508], ["O", 0.0721, 0.2725, 0.4793], ["O", 0.3004, 0.2806, 0.6196], ["O", 0.0043, 0.506, 0.0407], ["O", 0.4245, 0.8684, 0.9263], ["Ti", 0.8516, 0.8049, 0.272], ["O", 0.524, 0.8223, 0.4851], ["Zr", 0.8173, 0.3423, 0.8547], ["Ti", 0.7674, 0.8408, 0.9772], ["Ti", 0.2427, 0.1075, 0.1024], ["O", 0.0131, 0.8379, 0.2863], ["O", 0.3143, 0.0796, 0.7847], ["O", 0.8322, 0.8627, 0.127], ["Ti", 0.3029, 0.5575, 0.4312], ["Ti", 0.9612, 0.585, 0.8952], ["O", 0.3501, 0.7229, 0.7736], ["Ti", 0.1685, 0.8738, 0.239], ["O", 0.4313, 0.0755, 0.0747], ["O", 0.5759, 0.0964, 0.8539], ["Ti", 0.3499, 0.6172, 0.1421], ["O", 0.1234, 0.0536, 0.2286], ["O", 0.8309, 0.2479, 0.504], ["O", 0.8594, 0.1674, 0.237], ["O", 0.4601, 0.947, 0.2711], ["Ti", 0.7128, 0.8462, 0.5253], ["Ti", 0.4953, 0.7155, 0.6347], ["O", 0.227, 0.4162, 0.3446], ["O", 0.7276, 0.9775, 0.6199], ["O", 0.8199, 0.638, 0.2767], ["O", 0.3056, 0.479, 0.7624], ["O", 0.7212, 0.3959, 0.2238], ["Ti", 0.0687, 0.4373, 0.4333], ["O", 0.6072, 0.1748, 0.1482], ["O", 0.0492, 0.9992, 0.6776], ["O", 0.1993, 0.3401, 0.8958], ["Ti", 0.5286, 0.2027, 0.9778], ["Ti", 0.3983, 0.927, 0.4408], ["O", 0.7333, 0.8905, 0.3685], ["O", 0.3271, 0.1872, 0.2561], ["O", 0.6766, 0.6958, 0.6075], ["O", 0.6753, 0.4576, 0.4394], ["O", 0.62, 0.9128, 0.0531], ["O", 0.122, 0.483, 0.621], ["O", 0.6611, 0.7314, 0.8875], ["Ti", 0.4347, 0.2531, 0.5209], ["O", 0.3839, 0.6266, 0.3111], ["Ti", 0.1493, 0.0669, 0.8203], ["Ti", 0.7205, 0.6045, 0.7644], ["O", 0.2707, 0.9373, 0.1084], ["Ti", 0.4624, 0.8985, 0.0939], ["O", 0.1147, 0.6311, 0.8358], ["Ti", 0.4808, 0.116, 0.2589], ["O", 0.3599, 0.2769, 0.0431], ["O", 0.5514, 0.2431, 0.3581], ["O", 0.9704, 0.3917, 0.3044], ["Ti", 0.553, 0.4005, 0.3214], ["O", 0.4299, 0.4185, 0.4553], ["O", 0.8066, 0.959, 0.8673], ["Ti", 0.7068, 0.3448, 0.5654], ["O", 0.2469, 0.4823, 0.0906], ["O", 0.9035, 0.2837, 0.0219], ["O", 0.5106, 0.8572, 0.7073], ["O", 0.9919, 0.4047, 0.8363], ["O", 0.429, 0.0866, 0.4544], ["O", 0.7429, 0.43, 0.6982], ["O", 0.2372, 0.8805, 0.3888], ["Ti", 0.2852, 0.356, 0.1903], ["O", 0.4748, 0.7248, 0.0915], ["O", 0.7804, 0.5196, 0.8991], ["Ti", 0.0572, 0.3561, 0.009], ["O", 0.4907, 0.3333, 0.871], ["O", 0.6887, 0.2733, 0.9752], ["O", 0.0294, 0.0469, 0.4572], ["Zr", 0.0174, 0.1845, 0.3136], ["O", 0.1131, 0.7521, 0.6127], ["O", 0.5457, 0.5992, 0.7616], ["Zr", 0.9749, 0.1578, 0.5991], ["O", 0.1381, 0.1181, 0.9773]]}, "run_times": ["r²SCAN and HSE06 on the channel's crystal in our DFT code (8 atoms): 64 s on 16 vCPUs (AMD EPYC).", "melt and quench of the insulator on the channel with PET-MAD, 10 runs (256 atoms): 940 to 3,460 s each on 16 vCPUs (AMD EPYC, Intel Xeon).", "r²SCAN relaxation of the stack in our DFT code, 10 runs (256 atoms): 298 to 806 s each on 16 vCPUs (AMD EPYC, Intel Xeon).", "melt, quench and vibrations of the glass with PET-MAD, on its energy's gradient, 6 runs (102 atoms): 3,658 to 3,861 s each on 4 vCPUs (AMD EPYC).", "r²SCAN relaxation of the glass in our DFT code, 6 runs (102 atoms): 208 to 464 s each on 16 vCPUs (AMD EPYC, Intel Xeon).", "levels of the glass in our DFT code, once with HSE06 and twice with dielectric-dependent PBE0, 6 runs (102 atoms): 257 to 1,268 s each on 16 vCPUs (AMD EPYC, Intel Xeon)."]}